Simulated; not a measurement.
{"formula": "CuScS2", "space_group": "P2/m", "property": "electric field gradients and quadrupole couplings", "method": {"name": "r²SCAN", "program": "dft", "known_error": "In our tests on 74 crystals, 83 quadrupole couplings of various elements lay typically 10% from the measured ones, and within 25% four times in five, though small ones can be far off."}, "notes": ["The gradients are for atoms at rest. Vzz is the tensor's principal value of largest size. A coupling is the size of eQVzz/h, for the isotope's tabulated quadrupole moment Q (Stone, IAEA, INDC(NDS)-0833, 2021). A site's number counts its element's sites in the structure's order.", "The remaining notes are on the crystal's structure and ground state.", "r²SCAN puts Cu's and Ag's filled d levels too high, so such a compound's gap is typically 0.6 to 1.1 eV too narrow, and can close."], "caution": "Some of these results are doubtful; see the notes after them.", "structure": {"cell": {"a": 6.049, "b": 3.728, "c": 6.44, "beta": 90.01}, "sites": [["Cu", "2m", 0.3839, 0, 0.3239], ["Sc", "1a", 0, 0, 0], ["Sc", "1f", 0, 0.5, 0.5], ["S", "2m", 0.238, 0, 0.667], ["S", "2n", 0.2416, 0.5, 0.165]], "relaxed_in": "r²SCAN", "starting_structure": "a calculated one from the Alexandria database"}, "values": {"sites": {"Cu": {"Vzz_1e21_V_per_m2": 1.26, "asymmetry": 0.37, "Vzz_axis": "at 84° to its shortest bond (to S)", "isotope": "63Cu", "quadrupole_coupling_size_MHz": 6.7, "highest_NQR_line_MHz": 3.43}, "Sc1": {"Vzz_1e21_V_per_m2": 0.47, "asymmetry": 0.42, "isotope": "45Sc", "quadrupole_coupling_size_MHz": 2.48, "highest_NQR_line_MHz": 0.521}, "Sc2": {"Vzz_1e21_V_per_m2": -0.53, "asymmetry": 0.38, "isotope": "45Sc", "quadrupole_coupling_size_MHz": 2.83, "highest_NQR_line_MHz": 0.597}, "S1": {"Vzz_1e21_V_per_m2": 4.38, "asymmetry": 0.89, "isotope": "33S", "quadrupole_coupling_size_MHz": 7.35, "highest_NQR_line_MHz": 4.13}, "S2": {"Vzz_1e21_V_per_m2": -4.33, "asymmetry": 0.87, "isotope": "33S", "quadrupole_coupling_size_MHz": 7.26, "highest_NQR_line_MHz": 4.06}}}, "ground_state": {"method": "r²SCAN", "program": "dft", "energy_above_hull_meV_per_atom": 0, "magnetic_order": "none"}, "notes_on_the_results": {"notes": ["By Löwdin's projections, Cu's d orbitals hold 9.77 electrons, and dxy + dx²−y² − (dxz + dyz)/2 − dz² is −0.01, with z along the axis of Vzz. These counts move charge from anions to cations, so they compare only between sites with like neighbours, and to about 0.03 electron. A positive imbalance makes Vzz more positive, but uneven p orbitals, which aren't counted, often outweigh it.", "Where the asymmetry is near 1, Vzz's sign and axis say little."]}, "run_times": {"this_property": ["r²SCAN single point with electric field gradients (8 atoms, 240 k-points): 14 s on 4 vCPUs (AMD EPYC).", "r²SCAN single point (8 atoms, 240 k-points): 20 s on 4 vCPUs (AMD EPYC).", "Together these used 2.3 vCPU-minutes."]}}